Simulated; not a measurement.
{"material": "RuAl(110) on SnO(001) (litharge structure)", "family": "metal films on ceramics with which they would react", "design": {"metal": "RuAl(110)", "substrate": "SnO(001)"}, "interface": "RuAl(110) on SnO(001) (litharge structure)", "metal_structure": "caesium chloride", "model": "A clean film on a clean face, at 0 K. It is strained to a common cell with at least six of its atoms to a layer, and never to a smaller one or a multiple of that, even where the two lattices match, so it usually meets the face at many different sites. The work of adhesion is the work to part them, or twice the metal's surface energy if that is less. The contact angle follows from it by the Young–Dupré equation.", "method": "r²SCAN+rVV10 with PAW at 450 eV, in the DFT code. The learned potential PET-MAD searched for the face's reconstruction and the film's placing, and DFT relaxed the lowest that it found, with the ceramic's lower half held and the film's outer layers rigid. There is no dipole correction. Each material's crystal and surface energy, and an insulator's band edges, were calculated once beforehand, and aren't among this design's timed runs.", "check_against_measurements": {"summary": "This method failed its check. On 45 pairs that would react, changes in the work of adhesion were 1.3 J/m² from those of liquid drops, mostly read at second hand, where 0.45 was allowed and predicting none gives 0.94. Under half of the large changes had the right sign. The drops' works were divided by 0.78, for temperature. A real drop lies on the products of its reaction, while this film lies on the unreacted crystal. The angle was not scored, and the height and any barrier are unchecked.", "properties": {}}, "warnings": ["A barrier below about 1 eV may be no barrier at all, since r²SCAN's Fermi level stops near its own conduction edge, which lies up to 0.8 eV below HSE06's.", "The film is perfectly ordered, and none of its elements is let gather at a face. Its contact angle is only formal."], "caution": "Some of these results are doubtful; see the notes after them.", "work_of_adhesion_J_per_m2": 1.61, "work_to_part_J_per_m2": 1.61, "work_to_part_before_sides_relax_J_per_m2": 1.9, "work_to_part_by_PET_MAD_J_per_m2": 1.25, "given_back_as_sides_relax_J_per_m2": {"film": 0.2, "ceramic": 0.08}, "contact_angle_degrees": 114, "metal_surface_energy_J_per_m2": 2.7, "ceramic_surface_energy_mean_of_both_faces_J_per_m2": 0.26, "first_layer_above_highest_ceramic_atom_angstrom": 2.39, "first_layer_to_nearest_ceramic_atom": {"Al–Sn": {"least_angstrom": 2.8, "mean_angstrom": 3.1, "film_atoms": 6, "film_atoms_near_the_least": 2, "near_means_within_angstrom": 0.35}, "Al–O": {"least_angstrom": 3.7, "mean_angstrom": 3.78, "film_atoms": 6, "film_atoms_near_the_least": 6, "near_means_within_angstrom": 0.35}, "Ru–Sn": {"least_angstrom": 2.54, "mean_angstrom": 2.82, "film_atoms": 6, "film_atoms_near_the_least": 5, "near_means_within_angstrom": 0.35}, "Ru–O": {"least_angstrom": 3.53, "mean_angstrom": 3.8, "film_atoms": 6, "film_atoms_near_the_least": 5, "near_means_within_angstrom": 0.35}}, "in_the_top_angstrom_of_a_cell_of_the_bare_face": "1 Sn", "area_angstrom2": 71.9, "film_principal_strains": [0.0072, -0.0504], "angle_as_laid_between_film_shortest_in_plane_bond_and_face_shortest_repeat_degrees": 7.1, "k_mesh": [3, 3, 1], "electron_barrier_with_HSE06_edges_eV": -0.28, "ceramic_HSE06_gap_on_its_mesh_eV": 0.25, "barrier_range_over_the_middle_atoms_eV": 0.15, "barrier_definition": "The bulk's HSE06 conduction edge, lined up on the electrostatic potential at the slab's middle atoms, less the slab's r²SCAN+rVV10 Fermi level. The range is the span of those atoms' line-ups. That span is between single sites of a thin, relaxed slab, and isn't the mean's error. In 173 test designs the innermost atoms alone moved the mean by at most about 0.25 eV.", "bulk_HSE06_and_r2SCAN_edges_seconds_on_16_CPUs": 43, "crystals": ["SnO is indexed in P4/nmm, with a = 3.793 Å, c = 4.761 Å, as DFT relaxed it. It started from the Crystallography Open Database's entry 1100021, which PET-MAD relaxed first.", "RuAl is indexed in Pm-3m, with a = 2.977 Å, as DFT relaxed it. It started from the Crystallography Open Database's entry 1527371, which PET-MAD relaxed first."], "structure_relaxed_by_PET_MAD": {"cell_angstrom": [[3.793, 7.586, 0.0], [-7.586, 3.793, 0.0], [0.0, 0.0, 27.302]], "elements": ["Sn", "Sn", "Sn", "Sn", "Sn", "O", "O", "O", "O", "O", "O", "O", "O", "O", "O", "Sn", "Sn", "Sn", "Sn", "Sn", "Sn", "Sn", "Sn", "Sn", "Sn", "O", "O", "O", "O", "O", "O", "O", "O", "O", "O", "Sn", "Sn", "Sn", "Sn", "Sn", "Al", "Al", "Al", "Al", "Al", "Al", "Ru", "Ru", "Ru", "Ru", "Ru", "Ru", "Al", "Al", "Al", "Al", "Al", "Al", "Ru", "Ru", "Ru", "Ru", "Ru", "Ru", "Al", "Al", "Al", "Al", "Al", "Al", "Ru", "Ru", "Ru", "Ru", "Ru", "Ru", "Al", "Al", "Al", "Al", "Al", "Al", "Ru", "Ru", "Ru", "Ru", "Ru", "Ru"], "positions_angstrom": [[-3.793, 5.689, 5.5], [-3.793, 9.482, 5.5], [-0.0, 1.896, 5.5], [-0.0, 5.689, 5.5], [-0.0, 9.482, 5.5], [-3.793, 3.792, 6.658], [-3.793, 7.585, 6.658], [-3.793, 11.378, 6.658], [-0.0, 3.792, 6.658], [-0.0, 7.585, 6.658], [-1.896, 5.689, 6.658], [-1.896, 9.482, 6.658], [-5.689, 5.689, 6.658], [1.896, 5.689, 6.658], [-1.896, 1.896, 6.658], [-1.896, 3.793, 7.811], [-1.896, 7.586, 7.811], [-5.689, 3.793, 7.811], [1.896, 3.793, 7.811], [1.896, 7.586, 7.811], [-3.638, 5.703, 10.587], [-3.79, 9.49, 10.71], [-0.153, 1.894, 10.585], [0.002, 5.614, 10.659], [-3.793, 1.988, 10.665], [-3.757, 3.914, 11.84], [-3.692, 7.554, 11.839], [3.69, 7.633, 11.845], [-0.036, 3.688, 11.83], [-0.001, 7.593, 11.685], [-1.783, 5.691, 11.927], [-1.882, 9.663, 11.857], [-5.69, 5.698, 11.428], [1.881, 5.527, 11.853], [-2.012, 1.91, 11.933], [-1.896, 3.802, 13.055], [-1.808, 7.653, 12.922], [-5.681, 4.04, 12.863], [1.886, 3.564, 12.856], [1.806, 7.53, 12.926], [-4.103, 12.091, 15.455], [-2.25, 15.849, 15.51], [-6.683, 13.257, 15.477], [-4.718, 17.132, 15.474], [-9.154, 14.536, 15.514], [-7.298, 18.302, 15.454], [-1.905, 13.292, 14.984], [-3.806, 9.505, 15.442], [-4.466, 14.602, 15.389], [-6.269, 10.785, 15.348], [-6.936, 15.788, 15.383], [-8.923, 12.018, 15.344], [-3.156, 13.929, 17.495], [-5.07, 10.142, 17.556], [-5.703, 15.194, 17.544], [-7.598, 11.4, 17.53], [-8.246, 16.458, 17.494], [-10.126, 12.658, 17.555], [-2.852, 11.416, 17.549], [-0.964, 15.178, 17.548], [-5.376, 12.675, 17.582], [-3.487, 16.469, 17.585], [-7.915, 13.916, 17.586], [-6.025, 17.711, 17.579], [-4.12, 12.033, 19.697], [-2.224, 15.826, 19.697], [-6.648, 13.298, 19.697], [-4.752, 17.091, 19.697], [-9.177, 14.562, 19.697], [-7.281, 18.355, 19.697], [-1.908, 13.298, 19.697], [-3.804, 9.505, 19.697], [-4.436, 14.562, 19.697], [-6.332, 10.769, 19.697], [-6.965, 15.826, 19.697], [-8.861, 12.033, 19.697], [-3.172, 13.93, 21.802], [-5.068, 10.137, 21.802], [-5.7, 15.194, 21.802], [-7.597, 11.401, 21.802], [-8.229, 16.458, 21.802], [-10.125, 12.666, 21.802], [-2.856, 11.401, 21.802], [-0.959, 15.194, 21.802], [-5.384, 12.666, 21.802], [-3.488, 16.458, 21.802], [-7.913, 13.93, 21.802], [-6.016, 17.723, 21.802]]}, "structure_relaxed_by_DFT": {"cell_angstrom": [[3.793, 7.586, 0.0], [-7.586, 3.793, 0.0], [0.0, 0.0, 27.302]], "elements": ["Sn", "Sn", "Sn", "Sn", "Sn", "O", "O", "O", "O", "O", "O", "O", "O", "O", "O", "Sn", "Sn", "Sn", "Sn", "Sn", "Sn", "Sn", "Sn", "Sn", "Sn", "O", "O", "O", "O", "O", "O", "O", "O", "O", "O", "Sn", "Sn", "Sn", "Sn", "Sn", "Al", "Al", "Al", "Al", "Al", "Al", "Ru", "Ru", "Ru", "Ru", "Ru", "Ru", "Al", "Al", "Al", "Al", "Al", "Al", "Ru", "Ru", "Ru", "Ru", "Ru", "Ru", "Al", "Al", "Al", "Al", "Al", "Al", "Ru", "Ru", "Ru", "Ru", "Ru", "Ru", "Al", "Al", "Al", "Al", "Al", "Al", "Ru", "Ru", "Ru", "Ru", "Ru", "Ru"], "positions_angstrom": [[-3.793, 5.689, 5.5], [-3.793, 9.482, 5.5], [-0.0, 1.896, 5.5], [-0.0, 5.689, 5.5], [-0.0, 9.482, 5.5], [-3.793, 3.792, 6.658], [-3.793, 7.585, 6.658], [-3.793, 11.378, 6.658], [-0.0, 3.792, 6.658], [-0.0, 7.585, 6.658], [-1.896, 5.689, 6.658], [-1.896, 9.482, 6.658], [-5.689, 5.689, 6.658], [1.896, 5.689, 6.658], [-1.896, 1.896, 6.658], [-1.896, 3.793, 7.811], [-1.896, 7.586, 7.811], [-5.689, 3.793, 7.811], [1.896, 3.793, 7.811], [1.896, 7.586, 7.811], [-3.647, 5.729, 10.364], [-3.796, 9.486, 10.441], [-0.153, 1.865, 10.362], [-0.021, 5.618, 10.402], [-3.778, 1.977, 10.403], [-3.734, 3.896, 11.565], [-3.685, 7.587, 11.586], [3.678, 7.592, 11.587], [-0.066, 3.699, 11.56], [-0.003, 7.59, 11.432], [-1.803, 5.707, 11.669], [-1.862, 9.654, 11.569], [-5.693, 5.693, 11.241], [1.856, 5.525, 11.572], [-1.996, 1.888, 11.668], [-1.9, 3.798, 12.794], [-1.812, 7.703, 12.678], [-5.644, 4.018, 12.648], [1.842, 3.578, 12.646], [1.805, 7.479, 12.679], [-4.095, 12.138, 15.235], [-2.282, 15.794, 15.307], [-6.726, 13.173, 15.242], [-4.665, 17.192, 15.243], [-9.111, 14.571, 15.308], [-7.296, 18.229, 15.234], [-1.902, 13.286, 14.77], [-3.8, 9.494, 15.271], [-4.547, 14.622, 15.183], [-6.199, 10.734, 15.13], [-6.846, 15.745, 15.187], [-8.984, 12.046, 15.127], [-3.151, 13.919, 17.281], [-5.073, 10.136, 17.381], [-5.695, 15.184, 17.399], [-7.592, 11.391, 17.294], [-8.241, 16.449, 17.282], [-10.11, 12.647, 17.38], [-2.861, 11.389, 17.313], [-0.944, 15.186, 17.313], [-5.375, 12.668, 17.337], [-3.488, 16.457, 17.355], [-7.902, 13.911, 17.355], [-6.017, 17.699, 17.337], [-4.115, 12.023, 19.467], [-2.219, 15.816, 19.467], [-6.644, 13.288, 19.467], [-4.747, 17.08, 19.467], [-9.172, 14.552, 19.467], [-7.276, 18.345, 19.467], [-1.902, 13.288, 19.467], [-3.799, 9.495, 19.467], [-4.431, 14.552, 19.467], [-6.327, 10.759, 19.467], [-6.96, 15.816, 19.467], [-8.856, 12.023, 19.467], [-3.167, 13.92, 21.572], [-5.063, 10.127, 21.572], [-5.695, 15.184, 21.572], [-7.592, 11.391, 21.572], [-8.224, 16.448, 21.572], [-10.12, 12.656, 21.572], [-2.851, 11.391, 21.572], [-0.954, 15.184, 21.572], [-5.379, 12.655, 21.572], [-3.483, 16.448, 21.572], [-7.908, 13.92, 21.572], [-6.011, 17.713, 21.572]]}, "notes_on_the_results": {"known_limit": "The size of a negative barrier is unsure. Such a value says only that this method finds no barrier, with r²SCAN+rVV10's Fermi level above even HSE06's bulk conduction edge. Electrons can then enter the ceramic and bend its bands over 1 to 3 nm, so the value depends on the depth at which it's read, which here is the middle of a thin slab. On TiO₂ and titanates, and less so on NaTaO₃ and WO₃, a negative value may come more from the line-up than from bending, as it depends on which atoms place the edge. Which atoms place the edge correctly wasn't established.", "warnings": ["The ceramic's top, from which the height is taken, is at its highest Sn, and 0.21 Å above the bare face's. Of the atoms in its outer 1 Å, 1 of 5 Sn has risen by 0.21 Å and 2 of 2 O have risen by 0.24 Å. The rest have kept their heights within 0.1 Å.", "With so narrow a gap in HSE06, the slab probably has next to none in r²SCAN, so the barrier means little.", "The ceramic itself would cleave for less than the work of adhesion, at 0.51 J/m².", "By PET-MAD's energies of known phases, these two would react, by 0.61 eV an atom. This is their contact before any new phase has grown."]}, "run_times": ["search of a film's placings with PET-MAD (88 atoms): 53 s on 16 vCPUs (AMD EPYC).", "r²SCAN+rVV10 relaxation of a slab, 5 runs (40 to 88 atoms): 39 to 207 s each on 16 vCPUs (AMD EPYC, Intel Xeon).", "r²SCAN+rVV10 levels of a slab (88 atoms): 191 s on 16 vCPUs (Intel Xeon)."]}